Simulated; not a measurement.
{"formula": "CoPt2Zn8", "space_group": "Immm", "property": "altermagnetism and spin splitting", "method": {"name": "r²SCAN", "program": "dft", "known_error": "Its classing of a given order agreed with a second analysis for all 137 antiferromagnets in our tests, so it is as sure as the calculated order and structure."}, "notes": ["The values leave out spin–orbit coupling.", "The remaining notes are on the crystal's structure and ground state.", "r²SCAN puts the magnetic metals Cr, Fe and Co too low in energy beside many of their compounds, so one that has been made can seem unstable, most of all where that element is among its competing phases.", "r²SCAN can give a metal moments that are too large, or that the real one lacks, and can choose the wrong order."], "structure": {"cell": {"a": 4.144, "b": 6.806, "c": 10.967}, "sites": [["Co", "2a", 0, 0, 0], ["Pt", "4i", 0, 0, 0.288], ["Zn", "4h", 0, 0.19, 0.5], ["Zn", "4j", 0.5, 0, 0.1386], ["Zn", "8l", 0, 0.295, 0.1403]], "relaxed_in": "r²SCAN", "starting_structure": "a calculated one from the Alexandria database"}, "values": {"is_altermagnet": false, "largest_spin_moment_within_a_sphere_μB": 1.47}, "ground_state": {"method": "r²SCAN", "program": "dft", "energy_above_hull_meV_per_atom": 42, "magnetic_order": "antiferromagnetic"}, "notes_on_the_results": {"notes": ["In the calculated order, spins are opposed in all of the Co–Co pairs at 4.14 Å. The real crystal's pattern can be another.", "It isn't an altermagnet, since a translation takes one spin's atoms to the other's, which makes the two spins' bands the same at every k-point. None of the orders that were searched is one."]}}